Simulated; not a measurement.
{"what": "the C 1s, Ti 2p and N 1s XPS lines at a defect", "defect": "C in place of N", "place": "in the electrode's outer plane at interface 1", "stack": "monoclinic HfO₂(010) between TiN(001) electrodes", "series": ["XPS lines: The electrode's outermost N site at interface 1, in a stack of monoclinic HfO₂(010) between TiN(001) electrodes, by what takes it"], "model": "The clean cell has 288 atoms and an area of 107 Å², with sides of 10.6 and 10.7 Å. It repeats the electrode and the oxide with no vacuum, so it's a shorted capacitor with two interfaces, whose outer planes of metal are 21.5 Å apart. The electrode is 5 atomic planes of rock-salt TiN(001). It's strained by +2.5% and −3.0% in the plane, to fit the oxide, which has r²SCAN's lattice. The oxide has its exact formula, with no further oxygen for the electrode. From interface 1 to 2, its planes of 8 cations have 12, 12, 16, 16, 16, 16, 13 and 11 O atoms before, between and after them. The electrode has drawn O outwards, so that the oxide's outer layers are rebuilt and have O vacancies of their own. The learned potential PET-MAD annealed its faces from 2200 K, with springs that kept the electrode whole and the layers from mixing. r²SCAN took the lowest of 3 such stacks, tried 14 local disturbances on it (none of the last round lowered it by over 0.06 eV), and relaxed its atoms and period. It is one model, and a real interface has many structures. ", "method": "XPS binding energies by ΔSCF in VASP 6.6.1, with plane waves to 420 eV and PAW potentials, in the meta-GGA r²SCAN, the meta-GGA LAK and the GGA PBEsol, each self-consistent. A binding energy is the total energy with one core electron taken from one atom, less the ground state's, with the atoms held. The valence electrons relax about the hole. The hole is spherical and has no spin, and the other core electrons are frozen, so there are no multiplets, spin–orbit splittings, satellites or widths. The structures were relaxed beforehand in our DFT code's r²SCAN. The runs have the one k-point (¼, ¼, 0), 0.2 eV of Gaussian smearing and no spin. The electron goes to the Fermi level, so the cell stays neutral. The hole's periodic images are removed by this study's own model of a Gaussian charge between grounded plates, with the oxide's calculated optical permittivity. The metal's electrons screen the hole, partly on its own atom, whose gain is counted in the bands within about 1 eV of the Fermi level. Holes are made only in the metal and within about 5.5 Å of it, since in so small a cell a further one and its images can pull the oxide's conduction band down to the Fermi level. The defect has the lowest form that a search found near its site, from starts that were built by rule or proposed by learned potentials. It's named as it was built, and its bonds show what it became. Only a few of the added and near atoms have a hole. Most near ones were picked for a bond to an added atom or for the largest change of their potential in our DFT code, so they aren't typical. The Fermi level sets its charge. Its own images are removed by that model too, with the static permittivity and a charge that is fitted to the far atoms' levels. The PAW files are C, Hf_sv_GW, N, O and Ti_sv. Where mixing didn't settle, a run went on by direct minimisation, and any error from FEXCP is that first try's.", "known_errors": "Against measurements, this study's HSE06 values (r²SCAN's at metals) were off on average by 0.32 eV (28.4%) in 55 shifts of atoms at interfaces or defects (with the right sign in 50 of the 51 of 0.3 eV or more), 0.33 eV (12.1%) in 16 shifts between layers (with the right sign in 16 of the 16 of 0.3 eV or more) and 0.42 eV (42% of a typical shift of 1 eV) in 38 lines counted from another element's or from a metal's Fermi level. Our marks are 25% with nine right signs in ten for each of the first two groups, and 0.5 eV for the third. By those, the first misses. Without GeO₂'s values, whose miss led us to change Ge's PAW file, the first group was 0.29 eV (26.6%) off, and the first misses. 49 more measured values have no calculated one. A measured peak's assignment to a bonding is itself often inferred, and some were measured on another shell, as Ga's and Ge's 3d. As a test of the frozen core, HSE06's shifts between gas molecules were set against all-electron ΔSCF in PySCF: C 1s was, on average over 6 shifts, 0.09 eV (2%) off, mostly too large; Ti 2p was, in one shift, 0.29 eV (7%) too large; N 1s was, on average over 5 shifts, 0.07 eV (2%) off. The oxide's binding energies include this model's interface dipole, and are probably too high: against 18 measurements, such stacks' barriers for electrons in our DFT code's HSE06 were 0.8 eV off on average (25%) with oxidised interfaces and 1.3 eV (42%) with stoichiometric ones, mostly too low. In r²SCAN, in two stacks on Ru, a 4 × 4 mesh of k-points lowered the metal's line by 0.12 to 0.13 eV, which can be most of a metal atom's shift, and six of the oxide's by up to 0.06 eV (6% of a shift of 1 eV). In four stacks, twice the area moved eight of the oxide's lines by −0.07 to +0.12 eV. It raised most those whose hole draws part of an electron into the oxide, as happens where the barrier is low. ", "notes": ["The electrode has drawn O outwards, so that the oxide's outer layers are rebuilt and have O vacancies of their own. "], "conventions": "A shift is positive where the binding energy is higher, and counts from a layer's mean line in the clean stack: Ti 2p and N 1s from that of the electrode. A mean line is that of the layer's regular inner atoms, with their mean initial state and the mean screening of up to three of them. In the oxide they are those 3 to 5.5 Å from the metal, which screens them more than it would a thick film, and so unevenly that this zero is uncertain by a few tenths of an eV. A shift's initial-state part is that of the core's Kohn–Sham level in the ground state, and its final-state part is the rest, which comes from how the hole is screened. Each binding energy is calculated as a difference from the same line in a gas, and put on an absolute scale by the measured C 1s at 290.91 eV in CH₄ (as given in Huang, J. Chem. Theory Comput., 20, 7990, 2024), Ti 2p₃/₂ at 465.4 eV in TiCl₄ (as given in Kahk, Faraday Discuss., 236, 364, 2022) and N 1s at 405.56 eV in NH₃ (as given in Huang, J. Chem. Theory Comput., 20, 7990, 2024). A shift uses no measured value. Bader charges are our DFT code's, in r²SCAN, without the hole. Atoms keep their numbers in the clean stack. A depth counts from the plane that divides two layers, which an interface's own atoms can lie on either side of. Added atoms follow the last. A change is an atom's binding energy with the defect, less its own in the clean stack. Places in Å count from the defect's centre, with z across the layers.", "mean_lines_of_the_clean_stack": [{"line": "Ti 2p", "layer": "electrode", "inner_atoms": 12, "of_which_a_hole_counts_in_the_mean": 1, "shift_eV": "the zero", "Ti 2p₃/₂ binding energy from the Fermi level, eV": {"r²SCAN": 455.09, "LAK": 454.97, "PBEsol": 455.52}, "standard_deviation_of_their_initial_state_shifts_in_PBEsol_eV": 0.02}, {"line": "N 1s", "layer": "electrode", "inner_atoms": 12, "of_which_a_hole_counts_in_the_mean": 1, "shift_eV": "the zero", "N 1s binding energy from the Fermi level, eV": {"r²SCAN": 397.03, "LAK": 396.97, "PBEsol": 397.26}, "standard_deviation_of_their_initial_state_shifts_in_PBEsol_eV": 0.03}], "the_same_atoms_in_the_clean_stack": [{"atom": "Ti113", "place": "in the electrode's outer plane at interface 1", "bonds_angstrom": {"O123": 2.05, "N109": 2.071, "N102": 2.077, "N108": 2.139, "N101": 2.151, "N81": 2.229}, "bader_charge": 1.97, "Ti 2p shift, eV": {"r²SCAN": 0.52, "LAK": 0.56, "PBEsol": 0.45}, "parts_of_PBEsol's_shift_eV": {"initial_state": 0.49, "final_state": -0.04}, "Ti 2p₃/₂ binding energy from the Fermi level, eV": {"r²SCAN": 455.61, "LAK": 455.52, "PBEsol": 455.97}}, {"atom": "N73", "place": "2.1 Å into the electrode from the electrode's outer plane at interface 1", "bonds_angstrom": {"Ti103": 2.022, "Ti84": 2.087, "Ti76": 2.092, "Ti55": 2.094, "Ti94": 2.14, "Ti85": 2.143}, "bader_charge": -1.84, "N 1s shift, eV": {"r²SCAN": 0.22, "LAK": 0.22, "PBEsol": 0.22}, "parts_of_PBEsol's_shift_eV": {"initial_state": 0.16, "final_state": 0.06}, "N 1s binding energy from the Fermi level, eV": {"r²SCAN": 397.26, "LAK": 397.19, "PBEsol": 397.48}}], "with_the_defect": [{"place": "in the electrode's outer plane at interface 1", "new_bonds_angstrom": {"Ti94–C289": 2.16, "Ti103–C289": 2.04, "Ti113–C289": 2.07, "Ti114–C289": 2.11, "Ti120–C289": 2.07}, "atoms_with_a_hole": [{"atom": "C289", "which": "added", "place": "in the electrode's outer plane at interface 1", "bonds_angstrom": {"Ti103": 2.042, "Ti113": 2.072, "Ti120": 2.074, "Ti114": 2.109, "Ti94": 2.163}, "bader_charge": -1.79, "C 1s binding energy from the Fermi level, eV": {"r²SCAN": 281.88, "LAK": 281.83, "PBEsol": 282.26}}, {"atom": "Ti113", "which": "bonded to the added C", "place": "in the electrode's outer plane at interface 1", "bonds_angstrom": {"O123": 2.044, "C289": 2.072, "N102": 2.08, "N108": 2.145, "N101": 2.165, "N81": 2.258}, "bader_charge": 1.94, "Ti 2p shift, eV": {"r²SCAN": 0.43, "LAK": 0.48, "PBEsol": 0.34}, "parts_of_PBEsol's_shift_eV": {"initial_state": 0.26, "final_state": 0.08}, "Ti 2p₃/₂ binding energy from the Fermi level, eV": {"r²SCAN": 455.53, "LAK": 455.45, "PBEsol": 455.86}, "change_eV": {"r²SCAN": -0.08, "LAK": -0.07, "PBEsol": -0.11}, "parts_of_PBEsol's_change_eV": {"initial_state": -0.22, "final_state": 0.11}}, {"atom": "N73", "which": "3.0 Å from the defect's centre", "place": "2.1 Å into the electrode from the electrode's outer plane at interface 1", "bonds_angstrom": {"Ti103": 2.024, "Ti84": 2.092, "Ti76": 2.097, "Ti55": 2.099, "Ti94": 2.153, "Ti85": 2.153}, "bader_charge": -1.83, "N 1s shift, eV": {"r²SCAN": 0.16, "LAK": 0.15, "PBEsol": 0.16}, "parts_of_PBEsol's_shift_eV": {"initial_state": 0.1, "final_state": 0.06}, "N 1s binding energy from the Fermi level, eV": {"r²SCAN": 397.19, "LAK": 397.12, "PBEsol": 397.42}, "change_eV": {"r²SCAN": -0.06, "LAK": -0.07, "PBEsol": -0.06}, "parts_of_PBEsol's_change_eV": {"initial_state": -0.06, "final_state": 0.0}}], "near_atoms_angstrom": {"C289": [0.0, 0.0, 0.0], "Ti103": [-0.32, -2.01, -0.12], "Ti113": [0.24, 2.05, 0.14], "Ti120": [2.05, -0.3, -0.07], "Ti114": [-2.07, 0.41, -0.09], "Ti94": [-0.01, 0.03, -2.16], "N108": [2.35, 1.68, -0.04], "N97": [-2.37, -1.73, 0.04], "O128": [-2.18, 0.25, 1.97], "N90": [2.06, -0.42, -2.13], "N81": [0.3, 2.1, -2.12], "N73": [-0.31, -2.1, -2.14], "N82": [-2.06, 0.41, -2.17], "N99": [1.73, -2.51, 0.05], "N102": [-1.78, 2.49, -0.03], "O123": [-0.1, 2.26, 2.14], "O143": [-0.36, -2.21, 2.24]}, "PBEsol's initial-state changes of the near atoms' lines, with no hole, eV": {"Ti103 2p": -0.24, "Ti113 2p": -0.22, "Ti120 2p": -0.21, "Ti114 2p": -0.17, "Ti94 2p": -0.08, "N108 1s": -0.03, "N97 1s": 0.0, "O128 1s": -0.04, "N90 1s": -0.04, "N81 1s": -0.02, "N73 1s": -0.06, "N82 1s": -0.02, "N99 1s": -0.03, "N102 1s": -0.03, "O123 1s": -0.01, "O143 1s": -0.04}}], "agreement_of_the_functionals_on_the_changes": {"margin": 0.1, "all methods": {"on_each_atom's_sign": {"agree": 0, "disagree": 0, "too_close_to_tell": 2}, "on_each_pair's_order": {"agree": 0, "disagree": 0, "too_close_to_tell": 1}}, "LAK against r²SCAN": {"on_each_atom's_sign": {"agree": 0, "disagree": 0, "too_close_to_tell": 2}, "on_each_pair's_order": {"agree": 0, "disagree": 0, "too_close_to_tell": 1}, "mean_difference": 0.0, "mean_absolute_difference_as_percent_of_the_mean_size": null, "mean_absolute_difference_in_changes_between_atoms_as_percent_of_their_mean_size": null}, "PBEsol against r²SCAN": {"on_each_atom's_sign": {"agree": 0, "disagree": 0, "too_close_to_tell": 2}, "on_each_pair's_order": {"agree": 0, "disagree": 0, "too_close_to_tell": 1}, "mean_difference": -0.015, "mean_absolute_difference_as_percent_of_the_mean_size": null, "mean_absolute_difference_in_changes_between_atoms_as_percent_of_their_mean_size": null}}, "median minutes for one hole on 32 CPUs, with each functional starting from the last one's orbitals": {"PBEsol": 16.4, "r²SCAN": 12.4, "LAK": 14.6}, "run_times": ["single points of the ground state in VASP, in PBEsol, then r²SCAN, then LAK, 2 runs (288 atoms): 3,968 to 6,211 s each on 32 vCPUs (AMD EPYC).", "single points with a core hole in VASP, in PBEsol, then r²SCAN, then LAK, 7 runs (288 atoms): 1,684 to 4,016 s each on 32 vCPUs (AMD EPYC)."]}